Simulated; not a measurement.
{"formula": "CsSbS2", "space_group": "P2_1/c", "property": "relaxed structure and ground state", "method": {"name": "PBEsol", "program": "dft", "in_general": "The crystal is relaxed with density functional theory in a plane-wave PAW code, using PBEsol, a GGA functional, with spin. DFT starts from a learned potential's guess (PET-MAD or PET-OMat) where that lies near the starting structure, and from the starting structure too where the guess goes far. A few collinear magnetic orders are tried wherever a moment survives, and the relaxation keeps the starting symmetry unless such an order lowers it. All this is at 0 K, for perfectly ordered crystals, without zero-point energy, spin–orbit coupling, a Hubbard U or long-range dispersion forces."}, "structure": {"cell": {"a": 7.484, "b": 9.716, "c": 7.116, "beta": 102.61}, "sites": [["Cs", "4e", 0.1493, 0.0652, 0.2883], ["Sb", "4e", 0.4154, 0.6686, 0.368], ["S", "4e", 0.1883, 0.7465, 0.5469], ["S", "4e", 0.3265, 0.0682, 0.7993]], "relaxed_in": "PBEsol", "starting_structure": "a measured one from the Crystallography Open Database", "before_relaxation": {"space_group": "P2_1/c", "cell": {"a": 7.715, "b": 9.784, "c": 7.059, "beta": 101.44}, "sites": [["Cs", "4e", 0.1556, 0.0738, 0.2877], ["Sb", "4e", 0.3987, 0.6651, 0.3505], ["S", "4e", 0.1885, 0.7451, 0.5447], ["S", "4e", 0.3118, 0.0662, 0.8022]]}}, "values": {"volume_Å3_per_atom": 31.56, "density_g_per_cm3": 4.19, "formation_energy_eV_per_atom": -0.754, "band_gap_eV": 1.66, "least_direct_gap_eV": 1.91, "magnetic_order": "none"}, "measured": ["Measured at an unlisted temperature: a = 7.715 Å, b = 9.784 Å, c = 7.059 Å and β = 101.44° (Doklady Akademii Nauk SSSR 251, 603, 1980; COD 1530125). The relaxed volume is 3.3% smaller. In the measured cell, the relaxed fractional coordinates put every atom within 0.17 Å of its measured place."], "notes_on_the_results": {"notes": ["Relaxed CsSbS₂: space group P2_1/c, 16 atoms in the primitive cell, 31.56 Å³ per atom, 4.19 g/cm³", "Neighbours: Cs has 9 S at 3.52 to 4.30 Å, 3 Sb (1 at 3.80, 1 at 4.25 and 1 at 4.32 Å) and 2 Cs at 4.31 and 4.41 Å. Sb has 4 S at 2.42 to 2.88 Å [SbS₄, with angles of 87 to 177°]. S1 has 2 Sb at 2.46 and 2.66 Å (99° apart) and 4 Cs at 3.52 to 3.58 Å. S2 has 2 Sb at 2.42 and 2.88 Å (93° apart) and 5 Cs at 3.59 to 4.30 Å. The shortest Sb–Sb distance is 3.85 Å.", "Formation energy: −0.754 eV per atom, from bcc Cs (space group Im-3m), rhombohedral Sb (space group R-3m) and orthorhombic S₈ (space group Fddd).", "Magnetism: no moments survive from a start with parallel spins.", "Band gap (PBEsol): 1.66 eV, indirect, from a point near k = (0.04, 0, 0.35) to a point near k = (0.33, 0, 0). The least direct gap is 1.91 eV, at a point near k = (0.24, 0.18, 0.04). Here k is in the reciprocal axes of the conventional cell."]}, "run_times": {"this_calculation": ["PBEsol single point, 2 runs (16 atoms): 25 s (20 k-points, spin-polarised) and 25 s (90 k-points) on 4 vCPUs (Intel Xeon).", "PBEsol relaxation (16 atoms, 20 k-points, 10 steps): 34 s on 4 vCPUs (Intel Xeon).", "PBEsol single point with band energies, 2 runs (16 atoms, 20 k-points): 8 s (bands at 66 k-points) and 18 s (bands at 56 k-points) on 16 vCPUs.", "PBEsol single point with band energies (16 atoms, 20 k-points, bands at 15 k-points): 18 s on 4 vCPUs (Intel Xeon).", "Together these used 14 vCPU-minutes."]}}